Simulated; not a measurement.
{"formula": "La2Ga3Si", "space_group": "Fmmm", "property": "Bader charges", "method": {"name": "r²SCAN, with Bader's analysis of the density", "program": "our DFT code", "known_error": "In our tests on over 100 crystals, our DFT code's and VASP's mean charges of an element differed by 0.01 e in the median, and by about 0.3 e at most, in perchlorates, where our DFT code's match a calculation with all the electrons."}, "notes": ["A Bader charge is not an oxidation state: in a salt it's usually smaller, and in an alloy it also counts how the atoms share the space.", "Our own script averages the atoms' charges, and gives any maximum of the density on a bond between two like atoms of a non-metal or metalloid to those atoms.", "Electrons between the atoms, as in an electride, count as an atom's unless the density has a maximum there."], "structure": {"cell": {"a": 8.439, "b": 9.001, "c": 14.631}, "sites": [["La", "8f", 0.25, 0.25, 0.25], ["La", "8h", 0, 0.2473, 0], ["Ga", "8i", 0, 0, 0.3324], ["Ga", "16n", 0.2489, 0, 0.084], ["Si", "8i", 0, 0, 0.167]], "relaxed_in": "r²SCAN", "starting_structure": "a calculated one from the Alexandria database"}, "values": {"mean_charges_e": {"La": 1.42, "Ga": -0.64, "Si": -0.92}, "mean_basin_volumes_Å3": {"La": 23.9, "Ga": 22.3, "Si": 24.2}}, "ground_state": {"method": "r²SCAN", "program": "our DFT code", "energy_above_hull_meV_per_atom": 0, "magnetic_order": "none"}, "run_times": {"this_property": ["Our DFT code, r²SCAN single point with Bader charges (12 atoms, 360 k-points): 17 s on 16 vCPUs (AMD EPYC)."]}}